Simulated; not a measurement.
{"material": "amorphous Si₆₁B₂₆Ba₇Ti₆ oxide", "family": "silicate glasses and oxynitrides", "design": {"base": "Si", "second": "B", "second_percent": 26, "third": "Ba", "third_percent": 7, "fourth": "Ti", "fourth_percent": 6, "nitrogen": 0}, "nominal_atomic_percent": {"B": 9.29, "Ba": 2.5, "O": 64.29, "Si": 21.79, "Ti": 2.14}, "method": "One cell of this glass, which learned potentials quenched from the melt and DFT then relaxed. One cell's values scatter about the glass's. Springs kept the hot anions from pairing. So fast a quench leaves more disorder than a real glass has, and the composition may really crystallise or unmix. VASP then calculated the cells in r²SCAN+rVV10 at one k-point, without spin. A cell counts as relaxed if no force is over 0.15 eV/Å. A learned potential proposes how the ions follow a strain or a field, and directions in which it slides are pinned. That can leave one cell's modulus a fifth too high. The moduli are Voigt's averages, an upper bound. Neighbours are counted within 1.32 times the cation's usual distance to its three nearest anions, and their means are over the cations. The mean bond length averages each kind of bond's median. The formation energy is from the elements' crystals and molecules, whose runs had their own cutoff and k-meshes, with no correction. The electrons' responses are plain r²SCAN's. The spectrum is of independent electrons on a finer mesh, with the empty bands raised by HSE06's shift. Tauc's line is fitted where α is 30,000 to 100,000 per cm, and no gap is given where it ends well below the cells' lowest transitions. The index is at 633 nm, from ε∞ in a finite field, with that spectrum's dispersion.", "check_against_measurements": {"summary": "Against measurements on dense films and bulk glasses of oxides and oxynitrides, this method's mean error, and its root-mean-square error in a change, were: density 1% low and 5% (45 cases); Young's modulus 18% low and 21% (29 cases); index 1% high and 3% (34 cases); dielectric constant κ 3% low and 37% (76 cases); Tauc gap 13% low and 23% (31 cases, and 1 with no value). Over amorphous materials of all sorts, they were 1% high and 2% for 50 bond lengths, and 1% high and 13% for 53 coordination numbers. No formation energy or thermal conductivity was compared.", "properties": {"density": {"bar": "met", "least_change_taken_as_resolved": "12%"}, "Young's modulus": {"bar": "missed, with an error in a change of 21% (23% among films), against a bar of 11% and 64% for predicting no change", "least_change_taken_as_resolved": "26%"}, "refractive index": {"bar": "missed, with an error in a change of 4.1% among films, against a bar of 3.5% and 19% for predicting no change", "least_change_taken_as_resolved": "7%"}, "dielectric constant κ": {"bar": "missed, with an error in a change of 37% (45% among films), against a bar of 15% and 90% for predicting no change", "least_change_taken_as_resolved": "57%"}, "Tauc gap": {"bar": "missed, with an error in a change of 23%, against a bar of 9% and 39% for predicting no change", "least_change_taken_as_resolved": "26%"}, "mean bond length": {"bar": "missed, with an error in a change of 2.7% among films, against a bar of 2% and 22% for predicting no change", "least_change_taken_as_resolved": "4%"}, "mean coordination number": {"bar": "missed, with an error in a change of 13% (15% among films), against a bar of 10% and 69% for predicting no change", "least_change_taken_as_resolved": "17%"}}}, "atoms_in_the_cell": {"B": 10, "Ba": 2, "O": 65, "Si": 22, "Ti": 2}, "density_g_per_cm3": 2.472, "youngs_modulus_gpa": 46.781, "mean_coordination": 3.833, "mean_bond_length_angstrom": 1.686, "formation_energy_ev_per_atom": -2.908, "bulk_modulus_gpa": 26.697, "shear_modulus_gpa": 19.364, "failures": [], "structure_from_the_learned_potential": {"cubic_cell_side_angstrom": 11.301, "positions_angstrom": {"B": [[6.378, 1.904, 0.952], [2.501, 8.656, 8.59], [8.681, 4.679, 9.367], [1.299, 1.758, 8.622], [4.848, 9.118, 8.075], [10.507, 1.468, 0.7], [0.724, 0.245, 10.632], [9.993, 1.646, 3.14], [4.868, 0.299, 7.573], [5.215, 6.458, 10.064]], "Ba": [[8.735, 4.968, 1.891], [10.342, 7.164, 5.185]], "O": [[3.054, 3.022, 2.803], [4.728, 10.464, 8.32], [2.191, 2.805, 8.652], [0.462, 1.035, 0.465], [5.989, 8.606, 7.517], [4.218, 5.556, 10.302], [3.829, 8.292, 8.428], [5.747, 8.057, 4.284], [7.292, 3.444, 5.435], [5.941, 1.111, 7.746], [1.359, 0.768, 9.555], [2.525, 5.762, 1.101], [1.81, 9.289, 7.601], [9.225, 5.924, 9.363], [8.04, 8.144, 10.233], [7.118, 10.032, 3.155], [7.806, 10.47, 7.9], [1.706, 5.252, 3.602], [3.454, 0.998, 1.283], [7.207, 2.446, 11.298], [1.617, 7.687, 2.558], [8.136, 1.12, 6.251], [7.771, 9.092, 5.589], [3.27, 9.539, 5.417], [10.539, 6.535, 2.554], [6.11, 5.438, 4.164], [5.482, 7.487, 10.897], [3.503, 3.947, 5.472], [0.115, 7.876, 0.403], [1.681, 4.982, 9.998], [9.764, 3.129, 6.345], [10.785, 9.134, 2.72], [9.583, 1.262, 11.019], [3.215, 3.426, 0.179], [2.8, 5.274, 7.667], [1.461, 7.464, 5.692], [1.893, 8.321, 9.766], [4.679, 10.188, 2.142], [3.955, 6.552, 3.161], [9.188, 3.712, 10.214], [0.373, 4.347, 7.618], [8.202, 1.563, 8.904], [8.739, 5.386, 4.435], [8.62, 7.954, 7.702], [9.052, 2.239, 3.934], [3.657, 0.469, 3.962], [4.344, 6.404, 5.823], [3.939, 0.584, 6.595], [10.102, 2.137, 1.846], [7.613, 4.284, 8.614], [10.571, 8.199, 9.311], [7.198, 5.849, 6.561], [0.33, 1.731, 7.647], [0.722, 9.935, 5.221], [10.773, 0.636, 3.558], [0.851, 2.98, 5.293], [0.348, 10.252, 10.68], [5.644, 10.541, 5.233], [6.579, 0.646, 1.418], [1.972, 10.51, 2.495], [6.06, 6.289, 8.989], [5.4, 2.724, 1.445], [7.489, 6.902, 1.218], [5.22, 4.381, 7.373], [6.73, 9.479, 0.623]], "Si": [[4.068, 10.934, 5.285], [0.418, 8.671, 10.348], [3.77, 2.581, 1.43], [8.57, 2.467, 5.48], [8.489, 2.22, 10.327], [7.52, 9.04, 7.211], [6.966, 7.933, 0.165], [1.837, 8.951, 5.984], [9.1, 7.545, 9.212], [1.755, 4.381, 8.495], [2.922, 4.973, 11.069], [3.958, 5.028, 6.583], [6.565, 9.407, 4.533], [0.067, 7.754, 2.012], [7.37, 5.054, 5.129], [5.02, 6.629, 4.357], [2.461, 6.324, 2.619], [6.265, 10.406, 1.818], [7.518, 0.745, 7.703], [0.026, 3.031, 6.687], [6.498, 5.214, 7.88], [3.431, 11.176, 2.447]], "Ti": [[0.468, 10.42, 3.5], [2.224, 3.678, 4.27]]}}, "structure_relaxed_by_dft": {"cubic_cell_side_angstrom": 11.279, "positions_angstrom": {"B": [[6.375, 1.912, 0.958], [2.509, 8.571, 8.582], [8.698, 4.683, 9.324], [1.318, 1.762, 8.594], [4.841, 9.047, 8.063], [10.507, 1.484, 0.715], [0.759, 0.26, 10.636], [9.965, 1.65, 3.145], [4.824, 0.267, 7.587], [5.211, 6.454, 10.056]], "Ba": [[8.728, 4.932, 1.88], [10.233, 7.262, 5.126]], "O": [[3.042, 3.024, 2.788], [4.688, 10.389, 8.303], [2.211, 2.814, 8.599], [0.484, 1.038, 0.501], [5.988, 8.556, 7.49], [4.201, 5.566, 10.299], [3.837, 8.199, 8.418], [5.759, 8.052, 4.264], [7.258, 3.452, 5.426], [5.895, 1.079, 7.787], [1.373, 0.808, 9.561], [2.49, 5.73, 1.106], [1.822, 9.216, 7.595], [9.249, 5.927, 9.343], [8.038, 8.138, 10.201], [7.138, 10.031, 3.157], [7.777, 10.44, 7.907], [1.731, 5.256, 3.627], [3.439, 0.984, 1.28], [7.213, 2.464, 0.014], [1.609, 7.682, 2.548], [8.068, 1.111, 6.248], [7.772, 9.093, 5.581], [3.258, 9.494, 5.408], [10.522, 6.496, 2.546], [6.099, 5.431, 4.123], [5.49, 7.493, 10.877], [3.486, 3.922, 5.465], [0.094, 7.869, 0.408], [1.664, 4.974, 9.973], [9.717, 3.105, 6.356], [10.74, 9.098, 2.744], [9.597, 1.282, 10.997], [3.206, 3.412, 0.163], [2.784, 5.29, 7.636], [1.399, 7.439, 5.657], [1.906, 8.262, 9.77], [4.691, 10.173, 2.159], [3.96, 6.573, 3.119], [9.184, 3.714, 10.183], [0.357, 4.33, 7.604], [8.173, 1.563, 8.898], [8.732, 5.378, 4.414], [8.622, 7.934, 7.678], [9.013, 2.223, 3.94], [3.613, 0.459, 3.964], [4.325, 6.397, 5.78], [3.899, 0.562, 6.602], [10.079, 2.159, 1.855], [7.645, 4.3, 8.541], [10.57, 8.222, 9.285], [7.16, 5.877, 6.517], [0.343, 1.719, 7.62], [0.725, 9.937, 5.222], [10.747, 0.632, 3.547], [0.813, 2.971, 5.26], [0.406, 10.238, 10.677], [5.624, 10.526, 5.229], [6.588, 0.658, 1.425], [1.96, 10.453, 2.48], [6.067, 6.261, 8.991], [5.382, 2.719, 1.447], [7.508, 6.901, 1.217], [5.208, 4.389, 7.354], [6.742, 9.479, 0.62]], "Si": [[4.041, 10.901, 5.286], [0.437, 8.661, 10.338], [3.754, 2.568, 1.417], [8.523, 2.457, 5.481], [8.486, 2.224, 10.313], [7.512, 9.015, 7.202], [6.976, 7.932, 0.164], [1.819, 8.914, 5.97], [9.111, 7.543, 9.191], [1.75, 4.385, 8.465], [2.906, 4.962, 11.043], [3.944, 5.026, 6.557], [6.562, 9.408, 4.527], [0.056, 7.73, 2.012], [7.353, 5.055, 5.101], [5.018, 6.63, 4.323], [2.457, 6.319, 2.613], [6.276, 10.399, 1.821], [7.476, 0.737, 7.711], [0.009, 3.017, 6.669], [6.495, 5.22, 7.849], [3.417, 11.137, 2.445]], "Ti": [[0.457, 10.394, 3.497], [2.208, 3.662, 4.261]]}}, "run_times": ["melt and quench on the learned potential PET-MAD-S 1.6 (with VASP's single points, to correct its pressure), 6 runs (98 to 103 atoms): 6,328 to 7,019 s each on 4 vCPUs (AMD EPYC).", "r²SCAN+rVV10 relaxation in VASP, 6 runs (98 to 103 atoms): 583 to 1,561 s each on 16 vCPUs (AMD EPYC, Intel Xeon).", "r²SCAN response to a field in VASP, 4 runs (98 to 103 atoms): 1,439 to 1,794 s each on 16 vCPUs (AMD EPYC).", "r²SCAN response to a field in VASP (again, by damped steps, as the Born charges had missed their sum rule), 3 runs (98 to 103 atoms): 1,542 to 2,650 s each on 16 vCPUs (AMD EPYC, Intel Xeon).", "r²SCAN+rVV10 force constants in VASP, 4 runs (98 to 103 atoms): 673 to 883 s each on 16 vCPUs (AMD EPYC).", "r²SCAN+rVV10 elastic constants in VASP, 6 runs (98 to 103 atoms): 600 to 1,398 s each on 16 vCPUs (AMD EPYC, Intel Xeon).", "HSE06 levels in VASP, 4 runs (98 to 103 atoms): 199 to 258 s each on 16 vCPUs (AMD EPYC, Intel Xeon).", "r²SCAN optical spectrum in VASP, 4 runs (98 to 103 atoms): 370 to 864 s each on 16 vCPUs (AMD EPYC, Intel Xeon)."]}